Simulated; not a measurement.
{"material": "IrGa on GaSb(110)", "family": "metallic compounds on III–V and II–VI semiconductors", "design": {"semiconductor": "GaSb", "face": "(110)", "contact": "IrGa"}, "name": "IrGa on GaSb(110)", "semiconductor": "GaSb", "semiconductor_face": "(110)", "contact": "IrGa", "contact_structure": "relaxed from COD 1523837", "contact_space_group": "Pm-3m", "spin": "none, so any magnetic order is left out", "terminating_element": null, "segregated_element": null, "method": "Periodic cells of alternating semiconductor and contact, each with two interfaces and its own orientation of the contact, which takes the strain. The learned potential PET-MAD chose each cell's endings and arrangement. Our DFT code then relaxed all but the semiconductor's middle in r²SCAN (PAW, 480 eV). A barrier joins r²SCAN's Fermi level to the bulk's HSE06 band edges through the electrostatic potential in that middle, with spin–orbit coupling in the valence edge. It and the interface energy are means of the cell's two interfaces. The interface energy is against the bulk semiconductor and the strained contact, whose strain energy is the learned potential's, at the chemical potentials given, which are in the middle of any range that is left free, and against the pure element for any added atoms. That with no reservoir has each cell at the potentials that favour it least, of those that the two crystals allow. A relaxation has settled once its forces are under 0.12 eV/Å and the next step promises under 0.03 eV, or once they are under 0.35 eV/Å and two steps have gained under 0.03 eV.", "check_against_measurements": {"summary": "This method failed its comparison with measurements on such contacts. Against 47 published barriers of cleanly laid contacts on III–V crystals, nearly all pure metals and two on an antimony-covered face, it was 0.30 eV off (root mean square), and 0.19 eV too low on average. The difference between two contacts on one crystal was 0.22 eV off, which is worse than the 0.17 eV of predicting none, though the difference between two semiconductors under one metal did beat that. These compounds, the ordered alloys and interface energies are unchecked. So these values are this method's, and aren't known to be a real contact's.", "properties": {}}, "notes": ["every interface is clean and at 0 K; the search lets the outer 3 to 4 Å of each crystal mix, which for a reactive metal can take up most or all of the contact, as that may be only 11 Å thick", "the search is short and can miss the lowest arrangement, and the barriers have no image lowering or band bending", "the k-mesh is shifted to leave out the zone's centre, so states at a band's very edge aren't sampled; a negative barrier means that the Fermi level lies in the band, and its size is rough", "VASP supplied the band edges' small steps from the k-mesh to the true extrema, and the spin–orbit shift"], "caution": "Some of these results are doubtful; see the notes after them.", "electron_barrier_eV": 0.22, "hole_barrier_eV": 0.32, "hse06_band_gap_eV": 0.54, "interface_energy_J_per_m2": 0.57, "interface_energy_with_no_reservoir_J_per_m2": 0.79, "values_are": "means over the cells", "cells_without_a_result": 0, "barrier_standard_error_eV": 0.09, "barrier_standard_error_is": "from these cells' scatter", "chemical_potentials_against_the_elements_eV": {"Ga": -0.23, "Sb": -0.23, "Ir": -0.62}, "cells": [{"contact_face": "(100)", "contact_strains_percent": [1.3, -4.5], "area_angstrom2": 53.2, "formula": "Ga58Ir24Sb28", "electron_barrier_eV": 0.4, "hole_barrier_eV": 0.14, "interface_energy_J_per_m2": 0.45, "k_mesh": [4, 4, 1], "largest_force_eV_per_angstrom": 0.114, "relaxation_settled": true, "thickest_mixed_layer_angstrom": 0.0, "contact_atoms": 54, "contact_atoms_over_3.6_angstrom_from_the_semiconductors": 42, "structure_from_the_learned_potential": {"lattice_angstrom": [[0.0, 6.132, 0.0], [-8.672, 0.0, 0.0], [-0.736, 3.041, 45.601]], "species": ["Ga", "Ga", "Ga", "Ga", "Ga", "Ga", "Ir", "Ir", "Ir", "Ir", "Ir", "Ir", "Ga", "Ga", "Ga", "Ga", "Ga", "Ga", "Ga", "Ga", "Sb", "Sb", "Ga", "Sb", "Sb", "Ga", "Sb", "Sb", "Ga", "Ga", "Ga", "Ga", "Sb", "Sb", "Sb", "Sb", "Ga", "Ga", "Sb", "Sb", "Ga", "Ga", "Sb", "Sb", "Ga", "Ga", "Sb", "Sb", "Ga", "Ga", "Sb", "Sb", "Ga", "Ga", "Sb", "Sb", "Ga", "Ga", "Sb", "Ga", "Sb", "Ga", "Ga", "Ga", "Sb", "Sb", "Ga", "Sb", "Sb", "Ga", "Sb", "Sb", "Ga", "Ga", "Ga", "Ga", "Ga", "Ga", "Ga", "Ga", "Ir", "Ir", "Ir", "Ir", "Ir", "Ir", "Ga", "Ga", "Ga", "Ga", "Ga", "Ga", "Ir", "Ir", "Ir", "Ir", "Ir", "Ir", "Ga", "Ga", "Ga", "Ga", "Ga", "Ga", "Ir", "Ir", "Ir", "Ir", "Ir", "Ir"], "cartesian_positions_angstrom": [[-4.329, 5.306, -19.675], [-1.425, 5.31, -19.672], [-7.236, 5.311, -19.675], [-1.455, 2.223, -19.669], [-7.205, 2.222, -19.67], [-4.33, 2.22, -19.652], [-2.873, 3.786, -18.112], [-5.787, 3.787, -18.114], [-8.665, 3.732, -18.11], [-8.666, 0.743, -18.047], [-2.879, 0.678, -17.986], [-5.78, 0.677, -17.993], [-4.332, 2.305, -16.632], [-1.391, 5.266, -16.572], [-7.27, 5.268, -16.574], [-4.33, 5.298, -16.513], [-1.454, 2.214, -16.465], [-7.204, 2.213, -16.467], [-1.994, 2.949, -14.167], [-6.656, 2.941, -14.167], [-8.656, 4.865, -14.129], [-4.325, 4.379, -14.056], [-4.328, 6.115, -11.99], [-2.162, 1.547, -11.932], [-6.494, 1.546, -11.93], [0.008, 0.074, -11.855], [-8.666, 4.577, -9.765], [-4.328, 4.629, -9.768], [-2.184, 3.072, -9.755], [-6.474, 3.074, -9.755], [0.004, 6.123, -7.596], [-4.332, 6.138, -7.583], [-2.163, 1.534, -7.59], [-6.502, 1.534, -7.591], [-4.336, 4.599, -5.42], [0.0, 4.599, -5.42], [-2.168, 3.066, -5.42], [-6.504, 3.066, -5.42], [-2.168, 1.533, -3.252], [-6.504, 1.533, -3.252], [0.0, 0.0, -3.252], [-4.336, 0.0, -3.252], [0.0, 4.599, -1.084], [-4.336, 4.599, -1.084], [-6.504, 3.066, -1.084], [-2.168, 3.066, -1.084], [-6.504, 1.533, 1.084], [-2.168, 1.533, 1.084], [-4.336, 0.0, 1.084], [0.0, 0.0, 1.084], [-4.336, 4.599, 3.252], [0.0, 4.599, 3.252], [-2.168, 3.066, 3.252], [-6.504, 3.066, 3.252], [-2.168, 1.533, 5.42], [-6.504, 1.533, 5.42], [0.0, 0.0, 5.42], [-4.336, 0.0, 5.42], [-0.002, 4.596, 7.589], [-2.171, 3.068, 7.584], [-4.341, 4.596, 7.589], [-6.507, 3.053, 7.598], [-0.028, 6.133, 9.754], [-4.32, 6.132, 9.755], [-2.174, 1.554, 9.766], [-6.51, 1.505, 9.766], [-6.513, 3.126, 11.863], [-0.01, 4.6, 11.929], [-4.343, 4.6, 11.93], [-2.177, 3.039, 11.987], [-2.172, 1.302, 14.052], [-6.512, 1.776, 14.135], [-8.525, 5.994, 14.164], [-4.494, 5.998, 14.164], [-5.049, 5.263, 16.457], [-7.976, 5.263, 16.458], [-2.176, 2.216, 16.51], [-5.116, 2.183, 16.568], [-7.908, 2.184, 16.57], [-2.176, 5.354, 16.62], [-0.727, 3.728, 17.988], [-3.627, 3.727, 17.982], [-6.513, 3.794, 18.043], [-6.513, 0.646, 18.106], [-0.72, 0.703, 18.106], [-3.635, 0.703, 18.106], [-2.176, 5.264, 19.643], [-5.051, 5.268, 19.664], [-7.974, 5.268, 19.665], [-7.943, 2.224, 19.667], [-5.082, 2.224, 19.665], [-2.176, 2.22, 19.668], [-6.512, 0.673, 21.253], [-3.621, 0.678, 21.247], [-0.732, 0.678, 21.246], [-6.511, 3.747, 21.236], [-3.62, 3.745, 21.218], [-0.733, 3.744, 21.223], [-7.957, 2.211, 22.797], [-5.064, 2.213, 22.796], [-2.178, 2.213, 22.798], [-7.957, 5.272, 22.797], [-5.063, 5.271, 22.801], [-2.179, 5.271, 22.793], [-6.511, 0.676, 24.348], [-3.621, 0.676, 24.346], [-0.731, 0.671, 24.342], [-6.509, 3.742, 24.372], [-3.622, 3.743, 24.376], [-0.731, 3.745, 24.358]]}, "structure_relaxed_in_r2scan": {"lattice_angstrom": [[0.0, 6.132, 0.0], [-8.672, 0.0, 0.0], [-0.749, 3.067, 45.403]], "species": ["Ga", "Ga", "Ga", "Ga", "Ga", "Ga", "Ir", "Ir", "Ir", "Ir", "Ir", "Ir", "Ga", "Ga", "Ga", "Ga", "Ga", "Ga", "Ga", "Ga", "Sb", "Sb", "Ga", "Sb", "Sb", "Ga", "Sb", "Sb", "Ga", "Ga", "Ga", "Ga", "Sb", "Sb", "Sb", "Sb", "Ga", "Ga", "Sb", "Sb", "Ga", "Ga", "Sb", "Sb", "Ga", "Ga", "Sb", "Sb", "Ga", "Ga", "Sb", "Sb", "Ga", "Ga", "Sb", "Sb", "Ga", "Ga", "Sb", "Ga", "Sb", "Ga", "Ga", "Ga", "Sb", "Sb", "Ga", "Sb", "Sb", "Ga", "Sb", "Sb", "Ga", "Ga", "Ga", "Ga", "Ga", "Ga", "Ga", "Ga", "Ir", "Ir", "Ir", "Ir", "Ir", "Ir", "Ga", "Ga", "Ga", "Ga", "Ga", "Ga", "Ir", "Ir", "Ir", "Ir", "Ir", "Ir", "Ga", "Ga", "Ga", "Ga", "Ga", "Ga", "Ir", "Ir", "Ir", "Ir", "Ir", "Ir"], "cartesian_positions_angstrom": [[-4.325, 5.255, -19.597], [-1.435, 5.261, -19.595], [-7.21, 5.263, -19.597], [-1.46, 2.195, -19.594], [-7.186, 2.196, -19.599], [-4.325, 2.188, -19.531], [-2.873, 3.743, -18.048], [-5.779, 3.744, -18.05], [-8.66, 3.716, -18.087], [-8.659, 0.72, -18.057], [-2.874, 0.617, -18.008], [-5.776, 0.617, -18.008], [-4.316, 2.036, -16.274], [-1.392, 5.268, -16.561], [-7.259, 5.269, -16.559], [-4.325, 5.222, -16.505], [-1.46, 2.192, -16.501], [-7.185, 2.191, -16.498], [-2.139, 2.864, -14.216], [-6.549, 2.875, -14.208], [-8.669, 4.835, -14.216], [-4.337, 4.48, -13.994], [-4.339, 6.166, -11.937], [-2.165, 1.551, -11.92], [-6.514, 1.552, -11.918], [-0.002, 0.054, -11.915], [-8.675, 4.6, -9.781], [-4.34, 4.638, -9.759], [-2.185, 3.092, -9.757], [-6.494, 3.091, -9.755], [-0.002, 6.132, -7.602], [-4.338, 6.147, -7.579], [-2.168, 1.544, -7.596], [-6.508, 1.542, -7.595], [-4.336, 4.599, -5.42], [0.0, 4.599, -5.42], [-2.168, 3.066, -5.42], [-6.504, 3.066, -5.42], [-2.168, 1.533, -3.252], [-6.504, 1.533, -3.252], [0.0, 0.0, -3.252], [-4.336, 0.0, -3.252], [0.0, 4.599, -1.084], [-4.336, 4.599, -1.084], [-6.504, 3.066, -1.084], [-2.168, 3.066, -1.084], [-6.504, 1.533, 1.084], [-2.168, 1.533, 1.084], [-4.336, 0.0, 1.084], [0.0, 0.0, 1.084], [-4.336, 4.599, 3.252], [0.0, 4.599, 3.252], [-2.168, 3.066, 3.252], [-6.504, 3.066, 3.252], [-2.168, 1.533, 5.42], [-6.504, 1.533, 5.42], [0.0, 0.0, 5.42], [-4.336, 0.0, 5.42], [0.004, 4.609, 7.599], [-2.167, 3.079, 7.583], [-4.336, 4.61, 7.6], [-6.502, 3.065, 7.606], [-0.011, 6.156, 9.762], [-4.319, 6.156, 9.764], [-2.164, 1.572, 9.768], [-6.501, 1.534, 9.789], [-6.502, 3.119, 11.925], [0.01, 4.618, 11.93], [-4.34, 4.617, 11.932], [-2.165, 3.099, 11.95], [-2.166, 1.412, 14.008], [-6.507, 1.769, 14.23], [-8.624, 5.942, 14.222], [-4.368, 5.931, 14.23], [-5.045, 5.257, 16.516], [-7.991, 5.257, 16.514], [-2.179, 2.162, 16.52], [-5.112, 2.202, 16.58], [-7.916, 2.204, 16.577], [-2.187, 5.118, 16.304], [-0.727, 3.684, 18.026], [-3.63, 3.683, 18.026], [-6.516, 3.787, 18.076], [-6.516, 0.651, 18.105], [-0.726, 0.677, 18.065], [-3.63, 0.677, 18.063], [-2.179, 5.254, 19.551], [-5.043, 5.262, 19.613], [-7.99, 5.262, 19.617], [-7.966, 2.197, 19.616], [-5.068, 2.195, 19.613], [-2.178, 2.189, 19.615], [-6.517, 0.666, 21.189], [-3.62, 0.652, 21.185], [-0.741, 0.655, 21.191], [-6.517, 3.721, 21.172], [-3.618, 3.737, 21.17], [-0.742, 3.736, 21.182], [-7.962, 2.198, 22.711], [-5.067, 2.197, 22.706], [-2.186, 2.197, 22.717], [-7.962, 5.259, 22.711], [-5.072, 5.257, 22.707], [-2.18, 5.257, 22.714], [-6.511, 0.654, 24.231], [-3.633, 0.652, 24.237], [-0.735, 0.667, 24.233], [-6.51, 3.736, 24.241], [-3.634, 3.737, 24.252], [-0.735, 3.722, 24.25]]}}, {"contact_face": "(110)", "contact_strains_percent": [1.3, 1.3], "area_angstrom2": 53.2, "formula": "Ga54Ir20Sb26", "electron_barrier_eV": 0.14, "hole_barrier_eV": 0.4, "interface_energy_J_per_m2": 0.66, "k_mesh": [4, 4, 1], "largest_force_eV_per_angstrom": 0.092, "relaxation_settled": true, "thickest_mixed_layer_angstrom": 0.0, "contact_atoms": 48, "contact_atoms_over_3.6_angstrom_from_the_semiconductors": 40, "structure_from_the_learned_potential": {"lattice_angstrom": [[4.336, 6.132, 0.0], [-4.336, 6.132, 0.0], [-2.045, -2.808, 43.215]], "species": ["Ga", "Ga", "Ga", "Ga", "Ir", "Ir", "Ir", "Ir", "Ga", "Ga", "Ga", "Ga", "Ga", "Ga", "Sb", "Sb", "Sb", "Sb", "Ga", "Ga", "Sb", "Sb", "Ga", "Ga", "Sb", "Sb", "Ga", "Ga", "Sb", "Sb", "Ga", "Ga", "Sb", "Sb", "Ga", "Ga", "Sb", "Sb", "Ga", "Ga", "Sb", "Sb", "Ga", "Ga", "Sb", "Sb", "Ga", "Ga", "Sb", "Sb", "Ga", "Ga", "Ga", "Ga", "Sb", "Sb", "Ga", "Ga", "Sb", "Sb", "Sb", "Sb", "Ga", "Ga", "Ga", "Ga", "Ga", "Ga", "Ir", "Ir", "Ir", "Ir", "Ga", "Ga", "Ga", "Ga", "Ir", "Ga", "Ir", "Ga", "Ir", "Ga", "Ir", "Ga", "Ir", "Ga", "Ir", "Ga", "Ir", "Ga", "Ir", "Ga", "Ir", "Ga", "Ir", "Ga", "Ir", "Ga", "Ir", "Ga"], "cartesian_positions_angstrom": [[1.056, 5.045, -18.483], [-3.28, 5.045, -18.483], [0.877, 8.15, -18.466], [0.877, 2.018, -18.466], [-1.037, 3.639, -18.404], [-1.037, 9.771, -18.404], [-1.424, 6.718, -18.266], [2.912, 6.718, -18.266], [-0.765, 5.221, -16.446], [3.571, 5.221, -16.446], [2.713, 8.308, -16.396], [-1.622, 8.308, -16.396], [-2.101, 9.097, -14.138], [2.236, 9.097, -14.138], [0.055, 10.702, -14.048], [0.055, 4.57, -14.047], [-2.169, 7.667, -11.933], [2.166, 7.666, -11.933], [4.336, 6.159, -11.915], [0.0, 6.159, -11.914], [0.008, 10.732, -9.766], [0.008, 4.6, -9.765], [-2.159, 9.203, -9.757], [2.177, 9.202, -9.757], [-2.165, 7.667, -7.593], [2.172, 7.667, -7.593], [0.004, 12.264, -7.588], [0.004, 6.132, -7.588], [0.0, 10.731, -5.42], [0.0, 4.599, -5.42], [-2.168, 9.198, -5.42], [-2.168, 3.066, -5.42], [-2.168, 7.665, -3.252], [2.168, 7.665, -3.252], [0.0, 0.0, -3.252], [0.0, 6.132, -3.252], [0.0, 10.731, -1.084], [0.0, 4.599, -1.084], [-2.168, 9.198, -1.084], [-2.168, 3.066, -1.084], [-2.168, 7.665, 1.084], [2.168, 7.665, 1.084], [-4.336, 6.132, 1.084], [0.0, 6.132, 1.084], [0.0, 10.731, 3.252], [0.0, 4.599, 3.252], [2.168, 3.066, 3.252], [-2.168, 3.066, 3.252], [-2.168, 7.665, 5.42], [2.168, 7.665, 5.42], [-4.336, 6.132, 5.42], [0.0, 6.132, 5.42], [-2.17, 9.196, 7.588], [2.166, 9.196, 7.588], [-0.001, 10.727, 7.595], [-0.001, 4.595, 7.596], [0.004, 0.02, 9.746], [0.004, 6.152, 9.746], [2.174, 7.659, 9.763], [-2.162, 7.659, 9.764], [-0.037, 4.555, 11.882], [-0.036, 10.687, 11.882], [2.119, 9.084, 11.969], [-2.217, 9.084, 11.969], [-2.74, 8.314, 14.22], [1.596, 8.314, 14.22], [0.759, 5.247, 14.274], [-3.577, 5.247, 14.274], [0.972, 6.862, 16.116], [-3.364, 6.862, 16.116], [1.305, 3.78, 16.224], [1.305, 9.912, 16.224], [-0.944, 2.346, 16.285], [-0.944, 8.478, 16.285], [-1.078, 5.38, 16.309], [3.258, 5.38, 16.309], [-0.915, 3.831, 18.429], [1.217, 2.276, 18.38], [-0.985, 6.898, 18.408], [1.204, 5.368, 18.375], [-0.915, 9.963, 18.429], [1.217, 8.408, 18.38], [3.351, 6.898, 18.408], [-3.133, 5.368, 18.375], [1.235, 9.964, 20.51], [-0.942, 2.3, 20.522], [-3.109, 6.896, 20.525], [-0.945, 5.363, 20.517], [1.235, 3.832, 20.51], [-0.942, 8.432, 20.522], [1.228, 6.896, 20.525], [3.391, 5.363, 20.517], [-1.005, 9.973, 22.628], [1.196, 8.464, 22.66], [3.401, 6.898, 22.602], [-3.158, 5.358, 22.671], [-1.005, 3.841, 22.628], [1.196, 2.331, 22.66], [-0.935, 6.898, 22.602], [1.178, 5.358, 22.671]]}, "structure_relaxed_in_r2scan": {"lattice_angstrom": [[4.336, 6.132, 0.0], [-4.336, 6.132, 0.0], [-2.127, -2.712, 43.135]], "species": ["Ga", "Ga", "Ga", "Ga", "Ir", "Ir", "Ir", "Ir", "Ga", "Ga", "Ga", "Ga", "Ga", "Ga", "Sb", "Sb", "Sb", "Sb", "Ga", "Ga", "Sb", "Sb", "Ga", "Ga", "Sb", "Sb", "Ga", "Ga", "Sb", "Sb", "Ga", "Ga", "Sb", "Sb", "Ga", "Ga", "Sb", "Sb", "Ga", "Ga", "Sb", "Sb", "Ga", "Ga", "Sb", "Sb", "Ga", "Ga", "Sb", "Sb", "Ga", "Ga", "Ga", "Ga", "Sb", "Sb", "Ga", "Ga", "Sb", "Sb", "Sb", "Sb", "Ga", "Ga", "Ga", "Ga", "Ga", "Ga", "Ir", "Ir", "Ir", "Ir", "Ga", "Ga", "Ga", "Ga", "Ir", "Ga", "Ir", "Ga", "Ir", "Ga", "Ir", "Ga", "Ir", "Ga", "Ir", "Ga", "Ir", "Ga", "Ir", "Ga", "Ir", "Ga", "Ir", "Ga", "Ir", "Ga", "Ir", "Ga"], "cartesian_positions_angstrom": [[1.211, 4.869, -18.379], [-3.125, 4.869, -18.379], [0.726, 7.945, -18.392], [0.726, 1.813, -18.392], [-0.877, 3.645, -18.38], [-0.877, 9.777, -18.38], [-1.56, 6.727, -18.193], [2.776, 6.726, -18.193], [-0.717, 5.266, -16.446], [3.619, 5.266, -16.446], [2.671, 8.367, -16.403], [-1.666, 8.367, -16.404], [-2.131, 9.138, -14.134], [2.205, 9.138, -14.134], [0.03, 10.732, -14.024], [0.03, 4.6, -14.024], [-2.18, 7.692, -11.922], [2.156, 7.692, -11.922], [4.325, 6.182, -11.903], [-0.011, 6.182, -11.903], [0.006, 10.752, -9.763], [0.006, 4.62, -9.763], [-2.161, 9.214, -9.759], [2.175, 9.214, -9.759], [-2.166, 7.679, -7.593], [2.17, 7.679, -7.593], [0.001, 12.266, -7.587], [0.001, 6.134, -7.587], [0.0, 10.731, -5.42], [0.0, 4.599, -5.42], [-2.168, 9.198, -5.42], [-2.168, 3.066, -5.42], [-2.168, 7.665, -3.252], [2.168, 7.665, -3.252], [0.0, 0.0, -3.252], [0.0, 6.132, -3.252], [0.0, 10.731, -1.084], [0.0, 4.599, -1.084], [-2.168, 9.198, -1.084], [-2.168, 3.066, -1.084], [-2.168, 7.665, 1.084], [2.168, 7.665, 1.084], [-4.336, 6.132, 1.084], [0.0, 6.132, 1.084], [0.0, 10.731, 3.252], [0.0, 4.599, 3.252], [2.168, 3.066, 3.252], [-2.168, 3.066, 3.252], [-2.168, 7.665, 5.42], [2.168, 7.665, 5.42], [-4.336, 6.132, 5.42], [0.0, 6.132, 5.42], [-2.164, 9.177, 7.597], [2.172, 9.177, 7.597], [0.005, 10.716, 7.592], [0.005, 4.584, 7.592], [0.024, -0.024, 9.755], [0.024, 6.108, 9.755], [2.194, 7.622, 9.748], [-2.142, 7.622, 9.748], [-0.019, 4.485, 11.876], [-0.019, 10.617, 11.876], [2.136, 9.01, 11.988], [-2.2, 9.01, 11.988], [-2.732, 8.248, 14.249], [1.605, 8.248, 14.249], [0.701, 5.189, 14.298], [-3.635, 5.189, 14.298], [0.787, 6.824, 16.09], [-3.549, 6.824, 16.09], [1.446, 3.754, 16.207], [1.446, 9.886, 16.207], [-0.814, 2.519, 16.199], [-0.814, 8.651, 16.199], [-1.252, 5.557, 16.271], [3.084, 5.557, 16.271], [-0.854, 3.862, 18.406], [1.232, 2.282, 18.325], [-1.008, 6.933, 18.443], [1.199, 5.405, 18.324], [-0.854, 9.995, 18.406], [1.232, 8.414, 18.325], [3.328, 6.933, 18.443], [-3.137, 5.405, 18.324], [1.267, 9.995, 20.452], [-0.919, 2.342, 20.496], [-3.09, 6.932, 20.515], [-0.926, 5.399, 20.487], [1.267, 3.863, 20.452], [-0.919, 8.475, 20.496], [1.246, 6.932, 20.515], [3.41, 5.399, 20.487], [-1.031, 10.024, 22.536], [1.191, 8.544, 22.661], [3.431, 6.944, 22.558], [-3.185, 5.391, 22.667], [-1.031, 3.892, 22.536], [1.191, 2.412, 22.661], [-0.905, 6.944, 22.558], [1.151, 5.391, 22.667]]}}, {"contact_face": "(110)", "contact_strains_percent": [1.3, 1.3], "area_angstrom2": 79.8, "formula": "Ga78Ir36Sb36", "electron_barrier_eV": 0.11, "hole_barrier_eV": 0.43, "interface_energy_J_per_m2": 0.61, "rough_electron_barriers_at_the_semiconductors_upper_and_lower_faces_from_the_field_in_its_middle_eV": [0.06, 0.17], "k_mesh": [4, 4, 1], "largest_force_eV_per_angstrom": 0.045, "relaxation_settled": true, "thickest_mixed_layer_angstrom": 0.0, "contact_atoms": 78, "contact_atoms_over_3.6_angstrom_from_the_semiconductors": 60, "structure_from_the_learned_potential": {"lattice_angstrom": [[4.336, 6.132, 0.0], [-8.672, 6.132, 0.0], [0.376, 1.009, 40.919]], "species": ["Ga", "Ga", "Ga", "Ga", "Ga", "Ga", "Ir", "Ir", "Ir", "Ir", "Ir", "Ir", "Ir", "Ga", "Ga", "Ga", "Ga", "Ga", "Ga", "Sb", "Ga", "Ga", "Sb", "Ga", "Sb", "Ga", "Sb", "Ga", "Sb", "Ga", "Sb", "Sb", "Ga", "Sb", "Ga", "Sb", "Ga", "Sb", "Sb", "Sb", "Ga", "Ga", "Ga", "Sb", "Sb", "Sb", "Ga", "Ga", "Ga", "Sb", "Sb", "Sb", "Ga", "Ga", "Ga", "Sb", "Sb", "Sb", "Ga", "Ga", "Ga", "Sb", "Sb", "Sb", "Ga", "Ga", "Ga", "Sb", "Sb", "Sb", "Ga", "Ga", "Ga", "Sb", "Ga", "Ga", "Sb", "Ga", "Sb", "Ga", "Ga", "Sb", "Sb", "Ga", "Sb", "Sb", "Sb", "Sb", "Ga", "Ga", "Ga", "Ir", "Ga", "Ir", "Ga", "Ir", "Ga", "Ga", "Ir", "Ga", "Ga", "Ir", "Ir", "Ir", "Ir", "Ir", "Ir", "Ga", "Ga", "Ga", "Ir", "Ga", "Ga", "Ga", "Ir", "Ga", "Ir", "Ga", "Ir", "Ga", "Ir", "Ga", "Ir", "Ga", "Ir", "Ga", "Ir", "Ga", "Ir", "Ga", "Ir", "Ga", "Ir", "Ga", "Ir", "Ga", "Ir", "Ga", "Ir", "Ga", "Ir", "Ga", "Ir", "Ga", "Ir", "Ga", "Ir", "Ga", "Ir", "Ga"], "cartesian_positions_angstrom": [[-1.493, 4.312, -16.292], [1.578, 5.251, -16.266], [-4.286, 3.289, -16.161], [-5.758, 7.352, -16.105], [-2.844, 8.37, -16.095], [0.037, 0.168, -16.086], [-0.737, 6.995, -16.251], [-2.068, 1.738, -16.249], [0.802, 2.624, -16.19], [-3.642, 5.84, -16.167], [-4.937, 9.819, -16.034], [-6.499, 4.801, -16.003], [0.033, 4.803, -14.356], [0.944, 7.138, -14.283], [-2.054, 6.206, -14.118], [-1.057, 2.617, -14.085], [-5.016, 5.292, -14.08], [2.088, 3.332, -14.034], [-3.655, 10.357, -13.876], [-2.605, 8.164, -12.329], [0.344, 5.414, -12.082], [-4.244, 12.044, -12.089], [-6.631, 7.769, -11.923], [-4.46, 6.276, -11.903], [2.225, 7.515, -11.851], [-2.172, 9.188, -9.877], [-4.338, 4.627, -9.83], [-2.182, 3.072, -9.77], [-4.323, 10.756, -9.746], [-6.464, 9.191, -9.707], [0.009, 4.562, -9.642], [-2.184, 7.694, -7.65], [-4.324, 6.106, -7.608], [2.171, 7.675, -7.59], [-4.33, 12.266, -7.581], [-6.488, 7.644, -7.565], [-0.017, 6.195, -7.542], [-4.336, 4.599, -5.42], [-4.336, 10.731, -5.42], [0.0, 4.599, -5.42], [-2.168, 9.198, -5.42], [-6.504, 9.198, -5.42], [-2.168, 3.066, -5.42], [-2.168, 7.665, -3.252], [-6.504, 7.665, -3.252], [-2.168, 1.533, -3.252], [-4.336, 6.132, -3.252], [-4.336, 12.264, -3.252], [0.0, 6.132, -3.252], [-4.336, 4.599, -1.084], [-4.336, 10.731, -1.084], [0.0, 4.599, -1.084], [-2.168, 9.198, -1.084], [-6.504, 9.198, -1.084], [-2.168, 3.066, -1.084], [-2.168, 7.665, 1.084], [-6.504, 7.665, 1.084], [-2.168, 1.533, 1.084], [-4.336, 6.132, 1.084], [4.336, 6.132, 1.084], [0.0, 6.132, 1.084], [-4.336, 4.599, 3.252], [-4.336, 10.731, 3.252], [0.0, 4.599, 3.252], [-2.168, 9.198, 3.252], [-6.504, 9.198, 3.252], [-2.168, 3.066, 3.252], [-2.168, 7.665, 5.42], [-6.504, 7.665, 5.42], [-2.168, 1.533, 5.42], [-4.336, 6.132, 5.42], [4.336, 6.132, 5.42], [0.0, 6.132, 5.42], [-4.347, 10.672, 7.546], [-2.17, 3.101, 7.572], [-2.153, 9.199, 7.594], [-0.008, 4.615, 7.598], [-6.53, 9.174, 7.606], [-4.33, 4.622, 7.611], [-4.344, 12.243, 9.636], [-0.094, 6.23, 9.698], [2.162, 7.647, 9.734], [-6.495, 7.582, 9.749], [-4.263, 6.118, 9.81], [-2.211, 7.803, 9.862], [-0.095, 4.704, 11.867], [-4.742, 10.88, 11.989], [-4.283, 4.639, 12.045], [1.881, 2.72, 12.038], [-1.572, 2.171, 12.207], [-2.166, 9.188, 12.2], [-2.216, 4.214, 13.702], [-4.695, 6.498, 13.888], [3.342, 6.634, 14.019], [-1.848, 7.137, 14.095], [-3.724, 8.932, 14.097], [1.015, 8.18, 14.175], [-7.412, 5.347, 14.229], [0.297, 5.825, 14.223], [-0.146, 3.041, 14.34], [2.487, 4.237, 14.345], [-6.744, 7.859, 14.32], [-3.198, 6.811, 16.23], [-1.78, 2.68, 16.281], [-5.951, 5.772, 16.269], [-4.576, 10.861, 16.323], [-0.309, 7.86, 16.324], [-3.878, 4.281, 15.898], [-2.323, 9.402, 16.111], [-1.088, 5.253, 16.218], [1.103, 3.771, 16.443], [1.882, 6.275, 16.241], [0.426, 1.125, 16.29], [-5.296, 8.364, 16.297], [-6.808, 7.86, 18.433], [2.626, 4.273, 18.432], [-2.497, 4.774, 18.318], [-1.768, 7.325, 18.355], [3.314, 6.819, 18.38], [-0.344, 3.238, 18.426], [-3.905, 8.882, 18.409], [-3.138, 11.428, 18.375], [-1.02, 9.892, 18.358], [-4.634, 6.316, 18.389], [0.431, 5.779, 18.444], [1.12, 8.349, 18.374], [-6.086, 5.81, 20.505], [-5.35, 8.359, 20.512], [-1.768, 2.731, 20.478], [-1.051, 5.288, 20.454], [-4.628, 10.93, 20.512], [0.427, 1.197, 20.502], [-3.188, 6.829, 20.471], [-2.453, 9.392, 20.476], [-0.311, 7.856, 20.473], [-3.942, 4.273, 20.454], [1.158, 3.741, 20.535], [1.876, 6.305, 20.491], [-1.041, 9.92, 22.577], [-4.671, 6.31, 22.646], [3.326, 6.809, 22.588], [-0.279, 3.262, 22.594], [-3.916, 8.875, 22.582], [-3.189, 11.414, 22.682], [-2.495, 4.783, 22.537], [-1.769, 7.339, 22.601], [0.412, 5.819, 22.542], [1.137, 8.351, 22.6], [-6.805, 7.809, 22.611], [2.609, 4.26, 22.667]]}, "structure_relaxed_in_r2scan": {"lattice_angstrom": [[4.336, 6.132, 0.0], [-8.672, 6.132, 0.0], [0.379, 1.012, 40.832]], "species": ["Ga", "Ga", "Ga", "Ga", "Ga", "Ga", "Ir", "Ir", "Ir", "Ir", "Ir", "Ir", "Ir", "Ga", "Ga", "Ga", "Ga", "Ga", "Ga", "Sb", "Ga", "Ga", "Sb", "Ga", "Sb", "Ga", "Sb", "Ga", "Sb", "Ga", "Sb", "Sb", "Ga", "Sb", "Ga", "Sb", "Ga", "Sb", "Sb", "Sb", "Ga", "Ga", "Ga", "Sb", "Sb", "Sb", "Ga", "Ga", "Ga", "Sb", "Sb", "Sb", "Ga", "Ga", "Ga", "Sb", "Sb", "Sb", "Ga", "Ga", "Ga", "Sb", "Sb", "Sb", "Ga", "Ga", "Ga", "Sb", "Sb", "Sb", "Ga", "Ga", "Ga", "Sb", "Ga", "Ga", "Sb", "Ga", "Sb", "Ga", "Ga", "Sb", "Sb", "Ga", "Sb", "Sb", "Sb", "Sb", "Ga", "Ga", "Ga", "Ir", "Ga", "Ir", "Ga", "Ir", "Ga", "Ga", "Ir", "Ga", "Ga", "Ir", "Ir", "Ir", "Ir", "Ir", "Ir", "Ga", "Ga", "Ga", "Ir", "Ga", "Ga", "Ga", "Ir", "Ga", "Ir", "Ga", "Ir", "Ga", "Ir", "Ga", "Ir", "Ga", "Ir", "Ga", "Ir", "Ga", "Ir", "Ga", "Ir", "Ga", "Ir", "Ga", "Ir", "Ga", "Ir", "Ga", "Ir", "Ga", "Ir", "Ga", "Ir", "Ga", "Ir", "Ga", "Ir", "Ga", "Ir", "Ga"], "cartesian_positions_angstrom": [[-1.505, 4.299, -16.203], [1.634, 5.251, -16.159], [-4.313, 3.281, -16.113], [-5.75, 7.334, -16.043], [-2.845, 8.36, -16.024], [0.055, 0.18, -16.037], [-0.741, 6.964, -16.227], [-2.071, 1.737, -16.217], [0.83, 2.644, -16.187], [-3.63, 5.838, -16.119], [-4.936, 9.805, -16.045], [-6.492, 4.808, -15.994], [0.046, 4.787, -14.301], [0.926, 7.131, -14.263], [-2.047, 6.173, -14.075], [-1.102, 2.63, -14.058], [-5.007, 5.259, -14.052], [2.126, 3.349, -14.021], [-3.643, 10.35, -13.885], [-2.625, 8.158, -12.338], [0.43, 5.432, -12.045], [-4.229, 12.032, -12.095], [-6.638, 7.777, -11.914], [-4.483, 6.261, -11.887], [2.24, 7.54, -11.822], [-2.174, 9.178, -9.862], [-4.356, 4.63, -9.799], [-2.192, 3.092, -9.751], [-4.318, 10.752, -9.742], [-6.473, 9.196, -9.697], [0.007, 4.568, -9.628], [-2.184, 7.687, -7.635], [-4.328, 6.111, -7.596], [2.172, 7.681, -7.584], [-4.333, 12.266, -7.583], [-6.493, 7.646, -7.562], [-0.013, 6.194, -7.54], [-4.336, 4.599, -5.42], [-4.336, 10.731, -5.42], [0.0, 4.599, -5.42], [-2.168, 9.198, -5.42], [-6.504, 9.198, -5.42], [-2.168, 3.066, -5.42], [-2.168, 7.665, -3.252], [-6.504, 7.665, -3.252], [-2.168, 1.533, -3.252], [-4.336, 6.132, -3.252], [-4.336, 12.264, -3.252], [0.0, 6.132, -3.252], [-4.336, 4.599, -1.084], [-4.336, 10.731, -1.084], [0.0, 4.599, -1.084], [-2.168, 9.198, -1.084], [-6.504, 9.198, -1.084], [-2.168, 3.066, -1.084], [-2.168, 7.665, 1.084], [-6.504, 7.665, 1.084], [-2.168, 1.533, 1.084], [-4.336, 6.132, 1.084], [4.336, 6.132, 1.084], [0.0, 6.132, 1.084], [-4.336, 4.599, 3.252], [-4.336, 10.731, 3.252], [0.0, 4.599, 3.252], [-2.168, 9.198, 3.252], [-6.504, 9.198, 3.252], [-2.168, 3.066, 3.252], [-2.168, 7.665, 5.42], [-6.504, 7.665, 5.42], [-2.168, 1.533, 5.42], [-4.336, 6.132, 5.42], [4.336, 6.132, 5.42], [0.0, 6.132, 5.42], [-4.346, 10.668, 7.535], [-2.172, 3.075, 7.588], [-2.159, 9.186, 7.603], [-0.016, 4.608, 7.589], [-6.532, 9.171, 7.601], [-4.332, 4.61, 7.604], [-4.338, 12.235, 9.625], [-0.115, 6.201, 9.707], [2.145, 7.608, 9.736], [-6.49, 7.581, 9.73], [-4.279, 6.093, 9.806], [-2.23, 7.789, 9.864], [-0.122, 4.645, 11.844], [-4.707, 10.888, 11.958], [-4.338, 4.651, 12.069], [1.925, 2.789, 11.982], [-1.586, 2.189, 12.206], [-2.188, 9.187, 12.208], [-2.301, 4.174, 13.697], [-4.716, 6.515, 13.894], [3.373, 6.649, 14.034], [-1.875, 7.113, 14.073], [-3.746, 8.927, 14.115], [0.964, 8.142, 14.148], [-7.402, 5.367, 14.218], [0.234, 5.801, 14.216], [-0.171, 3.058, 14.329], [2.479, 4.274, 14.316], [-6.725, 7.918, 14.277], [-3.17, 6.845, 16.258], [-1.783, 2.642, 16.259], [-5.942, 5.79, 16.249], [-4.568, 10.878, 16.295], [-0.309, 7.85, 16.32], [-3.879, 4.29, 15.816], [-2.26, 9.42, 16.043], [-1.128, 5.246, 16.206], [1.104, 3.782, 16.413], [1.852, 6.276, 16.213], [0.44, 1.141, 16.258], [-5.28, 8.37, 16.281], [-6.814, 7.829, 18.387], [2.618, 4.266, 18.401], [-2.49, 4.77, 18.316], [-1.765, 7.336, 18.352], [3.313, 6.806, 18.358], [-0.341, 3.234, 18.398], [-3.922, 8.865, 18.403], [-3.141, 11.406, 18.347], [-1.032, 9.891, 18.345], [-4.617, 6.298, 18.357], [0.424, 5.79, 18.427], [1.116, 8.361, 18.355], [-6.077, 5.796, 20.467], [-5.355, 8.341, 20.482], [-1.765, 2.736, 20.458], [-1.037, 5.29, 20.449], [-4.624, 10.91, 20.484], [0.427, 1.182, 20.474], [-3.191, 6.818, 20.459], [-2.462, 9.388, 20.457], [-0.321, 7.876, 20.46], [-3.933, 4.274, 20.444], [1.164, 3.722, 20.504], [1.864, 6.301, 20.474], [-1.043, 9.934, 22.555], [-4.662, 6.31, 22.62], [3.318, 6.797, 22.555], [-0.27, 3.247, 22.562], [-3.91, 8.859, 22.552], [-3.191, 11.407, 22.643], [-2.489, 4.796, 22.532], [-1.774, 7.344, 22.571], [0.406, 5.818, 22.546], [1.139, 8.352, 22.567], [-6.796, 7.782, 22.58], [2.616, 4.249, 22.614]]}}], "notes_on_the_results": {"notes": ["at electron barriers under 0.20 eV the Fermi level is inside r²SCAN's own conduction band, whose electrons may hold the barrier up", "the search could add or remove atoms at the chemical potentials given, as if from a reservoir, and the interface energy includes what that gained; had the two crystals been their only source, with pure elements left over, the same cells would give 0.79 J/m², or less if those elements reacted in turn", "the calculated gap is 0.2 to 0.4 eV narrower than the measured one"]}, "run_times": ["structure search with the learned potential PET-MAD, 3 runs (100 to 150 atoms): 549 to 834 s each on 16 vCPUs (AMD EPYC).", "r²SCAN relaxation in our DFT code, 3 runs (100 to 150 atoms): 201 to 288 s each on 16 vCPUs (AMD EPYC, Intel Xeon).", "r²SCAN single point in our DFT code (110 atoms): 994 s on 16 vCPUs (Intel Xeon).", "r²SCAN single point in our DFT code (100 atoms): 293 s on 16 vCPUs (Intel Xeon).", "r²SCAN single point in our DFT code (150 atoms): 323 s on 60 vCPUs (Intel Xeon)."]}